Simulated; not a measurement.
{"material": "amorphous Al₀.₈Si₀.₂O₀.₃₆N₀.₈₃ on InAlAs₂", "family": "amorphous insulators on silicon, germanium and other cubic channels", "design": {"channel": "InAlAs2", "host": "Al", "guest": "Si", "share": 0.2, "nitrogen": 0.7}, "what": "one periodic stack of amorphous Al₀.₈Si₀.₂O₀.₃₆N₀.₈₃ and InAlAs₂(001), with two interfaces", "formula": "Al93In24As40N77O34Si17", "method": "A stack is periodic, with two abrupt interfaces on InAlAs₂(001), and has no native oxide, interlayer, hydrogen or fixed charge. Both of the channel's faces end in Al and In. The insulator has just enough extra anions to take the electrons of the faces' cut bonds. The channel is an unstrained, ordered cell of eight atoms, and not a random alloy. The insulator was melted and quenched between the faces by the learned potential PET-MAD, with every mass set to 25 u, under restraints that keep the channel whole, its back bonds free of anions, the anions apart and the film unpolarised. Then r²SCAN relaxed it for up to about eight steps at one k-point, with the channel's inner planes held, and lined up the two sides by the potentials at their atoms. The insulator's edges are medians over 6 cells of the glass alone, which PET-MAD quenched and r²SCAN relaxed. They are from PBE0 with 1/ε∞ of exact exchange, in one snapshot of PET-MAD's zero-point and 300 K vibrations. The channel's edges are HSE06's at r²SCAN's lattice, with the valence edge raised as spin–orbit coupling raises r²SCAN's. The code is our DFT code, but for the channel's lattice and spin–orbit shift and the glass's ε∞, which are VASP's.", "check_against_measurements": {"summary": "This method failed its check, against internal photoemission from one group on 12 channels and photoemission from seven groups on silicon. Between channels, a change in the insulator's conduction edge over the channel's valence edge was 0.68 eV off (root mean square), where 0.5 was allowed and predicting no change gives 0.70. A change of insulator was 0.69 eV off for electrons, against 0.64, and 0.87 for holes, against 0.92. Without silica, both were about twice as far off as predicting no change. Against internal photoemission, the conduction edges of insulators other than silica lay 0.5 eV too low on silicon, on average, and 0.5 eV too high on germanium. Barriers for holes were 0.7 eV too high on average, and Al₂O₃'s and HfO₂'s on silicon 0.9 to 2.3 eV too high. Nine of the alloy channels weren't compared, SiGe among them. The channel's gap, which the barrier for electrons subtracts, is unchecked, as are the density, the permittivity and the bonds.", "properties": {}}, "caveats": ["The potential feels no long-range field, and it sets where the ions near the interface end up, and so the interface's dipole. Melting eight pairs again in r²SCAN moved their mean barriers by up to 0.7 eV, and the standard errors leave that out.", "A stack has a gap if r²SCAN gives it over 0.3 eV at its one k-point. The others are averaged in, and the mean is unsound if they are the majority.", "By our own rule, a cell is partly crystallised if its cations' strongest Bragg peak is over half a perfect crystal's. Glassy ones have 0.15 to 0.4 of it, and some lie between.", "The hybrid's gaps of these glasses can miss those of real films by about 2 eV either way. Silica's is 9.9 eV against a measured 8.9 (Afanas'ev and Stesmans, 2000)."], "this_stack": {"electron_barrier_ev": 0.94, "hole_barrier_ev": 2.261, "r2scan_gap_at_one_k_point_ev": 1.354}, "mean_of_all_stacks": {"electron_barrier_ev": 1.475, "hole_barrier_ev": 1.726, "percent_with_a_gap": 90.0}, "partly_crystallised": false, "strongest_bragg_peak_of_the_cations": 0.146, "mean_atom_of_the_channel_faces": {"bonds_to_insulator_anions": 1.938, "bonds_to_insulator_cations": 0.375, "bonds_along_the_face": 0.0, "share_with_under_four_bonds": 0.125}, "largest_force_left_ev_angstrom": 0.127, "quench_ps": 13.8, "structure_from_learned_potential": {"lattice_angstrom": [[11.771, 0.0, 0.0], [0.0, 11.771, 0.0], [0.0, 0.0, 34.681]], "sites_fractional": [["Al", 0.023, 0.9136, 0.449], ["In", 0.2876, 0.3254, 0.4115], ["Al", 0.0024, 0.5259, 0.4265], ["In", 0.221, 0.7167, 0.409], ["Al", 0.4962, 0.0302, 0.4364], ["In", 0.7428, 0.2158, 0.4334], ["Al", 0.54, 0.5048, 0.4212], ["In", 0.727, 0.7271, 0.4196], ["As", 0.1035, 0.3936, 0.3793], ["As", 0.3969, 0.1436, 0.3839], ["As", 0.1042, 0.8852, 0.3821], ["As", 0.4048, 0.6312, 0.3803], ["As", 0.6411, 0.3644, 0.382], ["As", 0.8996, 0.1166, 0.39], ["As", 0.5994, 0.8851, 0.3868], ["As", 0.8884, 0.6367, 0.3796], ["Al", 0.9943, 0.2481, 0.3421], ["In", 0.2581, 0.0122, 0.342], ["Al", 0.0006, 0.7582, 0.3376], ["In", 0.2563, 0.5064, 0.3381], ["Al", 0.5116, 0.2569, 0.3394], ["In", 0.7543, 0.0076, 0.3439], ["Al", 0.5047, 0.7608, 0.3386], ["In", 0.7563, 0.5015, 0.3387], ["As", 0.1142, 0.125, 0.297], ["As", 0.3858, 0.375, 0.297], ["As", 0.1142, 0.625, 0.297], ["As", 0.3858, 0.875, 0.297], ["As", 0.6142, 0.125, 0.297], ["As", 0.8858, 0.375, 0.297], ["As", 0.6142, 0.625, 0.297], ["As", 0.8858, 0.875, 0.297], ["Al", 0.0, 0.0, 0.2546], ["In", 0.25, 0.25, 0.2546], ["Al", 0.0, 0.5, 0.2546], ["In", 0.25, 0.75, 0.2546], ["Al", 0.5, 0.0, 0.2546], ["In", 0.75, 0.25, 0.2546], ["Al", 0.5, 0.5, 0.2546], ["In", 0.75, 0.75, 0.2546], ["As", 0.1142, 0.375, 0.2121], ["As", 0.3858, 0.125, 0.2121], ["As", 0.1142, 0.875, 0.2121], ["As", 0.3858, 0.625, 0.2121], ["As", 0.6142, 0.375, 0.2121], ["As", 0.8858, 0.125, 0.2121], ["As", 0.6142, 0.875, 0.2121], ["As", 0.8858, 0.625, 0.2121], ["Al", 0.0, 0.25, 0.1697], ["In", 0.25, 0.0, 0.1697], ["Al", 0.0, 0.75, 0.1697], ["In", 0.25, 0.5, 0.1697], ["Al", 0.5, 0.25, 0.1697], ["In", 0.75, 0.0, 0.1697], ["Al", 0.5, 0.75, 0.1697], ["In", 0.75, 0.5, 0.1697], ["As", 0.1142, 0.125, 0.1273], ["As", 0.3858, 0.375, 0.1273], ["As", 0.1142, 0.625, 0.1273], ["As", 0.3858, 0.875, 0.1273], ["As", 0.6142, 0.125, 0.1273], ["As", 0.8858, 0.375, 0.1273], ["As", 0.6142, 0.625, 0.1273], ["As", 0.8858, 0.875, 0.1273], ["Al", 0.993, 0.0072, 0.0895], ["In", 0.2521, 0.2447, 0.0827], ["Al", 0.0043, 0.5019, 0.0806], ["In", 0.2603, 0.7352, 0.0871], ["Al", 0.5013, 0.9976, 0.0812], ["In", 0.7455, 0.2555, 0.0882], ["Al", 0.5023, 0.5013, 0.0859], ["In", 0.7445, 0.7535, 0.0795], ["As", 0.1148, 0.3622, 0.0371], ["As", 0.3909, 0.1271, 0.0361], ["As", 0.1152, 0.8755, 0.0575], ["As", 0.3891, 0.6135, 0.0411], ["As", 0.622, 0.383, 0.0442], ["As", 0.871, 0.1223, 0.05], ["As", 0.5957, 0.8665, 0.0336], ["As", 0.8987, 0.6399, 0.0338], ["Al", 0.9741, 0.2338, 0.0026], ["In", 0.2552, 0.9619, 0.0082], ["Al", 0.9897, 0.8356, 0.0026], ["In", 0.2921, 0.4514, 0.9997], ["Al", 0.5321, 0.2533, 0.9972], ["In", 0.7386, 0.0106, 0.0018], ["Al", 0.4532, 0.7368, 0.9861], ["In", 0.772, 0.4886, 0.9987], ["N", 0.4509, 0.5721, 0.6523], ["N", 0.3525, 0.453, 0.5243], ["N", 0.5922, 0.1125, 0.5588], ["O", 0.6121, 0.4949, 0.583], ["Al", 0.1149, 0.6102, 0.5518], ["N", 0.1898, 0.8957, 0.6189], ["Al", 0.45, 0.7942, 0.8136], ["Al", 0.3177, 0.5989, 0.6849], ["Al", 0.0525, 0.8536, 0.7948], ["Si", 0.9028, 0.9457, 0.5251], ["N", 0.1773, 0.7124, 0.9065], ["N", 0.3079, 0.5118, 0.8442], ["N", 0.9302, 0.9201, 0.7571], ["Al", 0.2033, 0.3911, 0.5114], ["N", 0.0017, 0.6749, 0.5157], ["Al", 0.7485, 0.2781, 0.957], ["Al", 0.1427, 0.1954, 0.7326], ["Al", 0.8505, 0.2581, 0.8718], ["Si", 0.9975, 0.0005, 0.9561], ["N", 0.5391, 0.5025, 0.8893], ["N", 0.434, 0.8266, 0.6406], ["O", 0.4023, 0.0983, 0.9192], ["N", 0.456, 0.7212, 0.5055], ["N", 0.6551, 0.9466, 0.6202], ["Al", 0.3026, 0.1273, 0.8736], ["O", 0.1409, 0.3429, 0.8344], ["Si", 0.6006, 0.8799, 0.8719], ["Al", 0.1131, 0.1645, 0.5393], ["O", 0.8657, 0.3244, 0.9837], ["O", 0.211, 0.2342, 0.636], ["N", 0.7557, 0.3188, 0.5797], ["N", 0.0475, 0.666, 0.5972], ["Al", 0.6241, 0.2392, 0.5952], ["O", 0.524, 0.8674, 0.5698], ["Al", 0.8958, 0.8931, 0.6576], ["N", 0.5522, 0.9131, 0.8252], ["Si", 0.5649, 0.8351, 0.6175], ["N", 0.7067, 0.0156, 0.7622], ["Al", 0.3373, 0.3555, 0.7127], ["Al", 0.5594, 0.2988, 0.6935], ["O", 0.079, 0.069, 0.7082], ["Al", 0.4595, 0.4847, 0.8411], ["N", 0.4415, 0.2323, 0.5097], ["Al", 0.3893, 0.9428, 0.9234], ["Al", 0.0526, 0.9566, 0.5957], ["N", 0.3947, 0.1255, 0.8275], ["N", 0.272, 0.2836, 0.7542], ["N", 0.0054, 0.8911, 0.5507], ["Al", 0.1026, 0.9958, 0.8775], ["Al", 0.9473, 0.5266, 0.5082], ["O", 0.3301, 0.7305, 0.7114], ["Al", 0.7993, 0.3067, 0.7306], ["N", 0.7104, 0.749, 0.7783], ["Al", 0.2097, 0.8121, 0.8656], ["N", 0.0829, 0.4732, 0.76], ["N", 0.7464, 0.1349, 0.6147], ["N", 0.8173, 0.5257, 0.6173], ["N", 0.5182, 0.627, 0.9523], ["O", 0.9756, 0.1946, 0.6405], ["O", 0.9286, 0.9721, 0.6189], ["Al", 0.3895, 0.2276, 0.7835], ["Al", 0.4681, 0.0189, 0.5673], ["N", 0.1539, 0.1337, 0.8639], ["Al", 0.8269, 0.3108, 0.5309], ["O", 0.1314, 0.0681, 0.5761], ["Al", 0.5938, 0.1803, 0.5065], ["Al", 0.3605, 0.6067, 0.5266], ["Si", 0.9412, 0.6957, 0.6858], ["O", 0.0247, 0.1296, 0.9722], ["Si", 0.7038, 0.0303, 0.5813], ["N", 0.3521, 0.8499, 0.9677], ["N", 0.3423, 0.9275, 0.5391], ["Si", 0.0829, 0.2082, 0.8325], ["N", 0.477, 0.6305, 0.811], ["Al", 0.9827, 0.5346, 0.6266], ["N", 0.6776, 0.5667, 0.6919], ["N", 0.077, 0.2981, 0.6971], ["Al", 0.2564, 0.9473, 0.4934], ["N", 0.622, 0.7069, 0.6253], ["Si", 0.5358, 0.4814, 0.9432], ["Al", 0.9282, 0.2211, 0.7843], ["N", 0.8872, 0.9321, 0.9799], ["N", 0.47, 0.1201, 0.7541], ["N", 0.1025, 0.8896, 0.8403], ["Si", 0.1144, 0.7077, 0.4855], ["O", 0.3357, 0.7538, 0.8451], ["Al", 0.874, 0.219, 0.6008], ["Al", 0.2088, 0.8323, 0.9398], ["O", 0.1893, 0.0834, 0.503], ["Al", 0.9517, 0.145, 0.6896], ["Al", 0.4407, 0.0098, 0.7936], ["N", 0.4481, 0.3651, 0.9629], ["Al", 0.7678, 0.6799, 0.6132], ["N", 0.6224, 0.0688, 0.467], ["N", 0.5737, 0.2486, 0.8914], ["N", 0.4283, 0.4165, 0.4356], ["Si", 0.4499, 0.1038, 0.7029], ["N", 0.3702, 0.0622, 0.6068], ["Al", 0.2381, 0.3977, 0.8695], ["Al", 0.3766, 0.6888, 0.6218], ["Si", 0.4185, 0.7984, 0.5456], ["Al", 0.441, 0.8374, 0.7008], ["N", 0.0036, 0.5704, 0.6787], ["N", 0.8106, 0.4796, 0.5318], ["N", 0.7781, 0.3876, 0.8603], ["N", 0.8928, 0.9446, 0.4764], ["N", 0.1114, 0.6246, 0.4456], ["Al", 0.0934, 0.6109, 0.7797], ["Al", 0.3577, 0.2114, 0.6304], ["Si", 0.181, 0.5851, 0.9243], ["O", 0.8086, 0.7329, 0.5695], ["O", 0.6841, 0.8113, 0.4773], ["N", 0.406, 0.2367, 0.6827], ["N", 0.6417, 0.1636, 0.9688], ["Al", 0.2771, 0.7901, 0.7553], ["N", 0.4852, 0.351, 0.8095], ["O", 0.8509, 0.7461, 0.6509], ["N", 0.5962, 0.1231, 0.6898], ["Al", 0.5508, 0.6669, 0.9012], ["Si", 0.5764, 0.6486, 0.6686], ["O", 0.8481, 0.709, 0.7214], ["O", 0.6173, 0.3706, 0.6516], ["N", 0.1045, 0.9019, 0.9705], ["Al", 0.4354, 0.2546, 0.9219], ["N", 0.8355, 0.0087, 0.6881], ["N", 0.3776, 0.9847, 0.6931], ["N", 0.0288, 0.8161, 0.6802], ["Si", 0.0896, 0.2871, 0.6479], ["Al", 0.3728, 0.3148, 0.5538], ["N", 0.7721, 0.9865, 0.5392], ["O", 0.6594, 0.9923, 0.8914], ["Al", 0.5173, 0.4488, 0.62], ["N", 0.0798, 0.4669, 0.5329], ["Al", 0.0852, 0.4586, 0.708], ["Si", 0.8339, 0.0191, 0.739], ["N", 0.9378, 0.1994, 0.8365], ["N", 0.2363, 0.6663, 0.7838], ["N", 0.3432, 0.288, 0.8817], ["Al", 0.9502, 0.7466, 0.56], ["Al", 0.3991, 0.3669, 0.4819], ["O", 0.7925, 0.2023, 0.9139], ["O", 0.1539, 0.8753, 0.7544], ["N", 0.0817, 0.2101, 0.7814], ["Al", 0.7485, 0.459, 0.6633], ["O", 0.4732, 0.4134, 0.7254], ["Al", 0.7522, 0.4624, 0.4789], ["Si", 0.3235, 0.6291, 0.8189], ["N", 0.9879, 0.7113, 0.7906], ["O", 0.9914, 0.0037, 0.91], ["Al", 0.0558, 0.9216, 0.7204], ["N", 0.6407, 0.7359, 0.8648], ["Al", 0.0751, 0.3549, 0.5697], ["N", 0.2109, 0.2822, 0.5519], ["Al", 0.6354, 0.6569, 0.8152], ["Al", 0.5652, 0.406, 0.7668], ["Al", 0.6929, 0.6877, 0.7257], ["N", 0.6427, 0.5758, 0.4571], ["N", 0.2504, 0.9349, 0.8988], ["N", 0.3641, 0.6894, 0.5715], ["Al", 0.1295, 0.7566, 0.6359], ["N", 0.4581, 0.308, 0.5997], ["N", 0.5704, 0.7553, 0.7037], ["Si", 0.7475, 0.4653, 0.5771], ["N", 0.8997, 0.4742, 0.461], ["N", 0.9648, 0.2381, 0.5522], ["O", 0.3626, 0.026, 0.4645], ["Al", 0.1542, 0.358, 0.7824], ["N", 0.1486, 0.848, 0.4745], ["N", 0.051, 0.3971, 0.6189], ["Al", 0.3105, 0.1647, 0.4857], ["O", 0.8312, 0.3577, 0.686], ["O", 0.2135, 0.5799, 0.9685], ["O", 0.8549, 0.3562, 0.7765], ["N", 0.2477, 0.2999, 0.4708], ["Al", 0.5922, 0.6979, 0.4862], ["N", 0.6757, 0.4211, 0.9461], ["O", 0.2481, 0.4723, 0.6977], ["Al", 0.255, 0.9865, 0.5799], ["Al", 0.8687, 0.7695, 0.7678], ["Al", 0.6256, 0.1367, 0.7437], ["Al", 0.7256, 0.9566, 0.4854], ["Al", 0.7789, 0.4253, 0.8117], ["Al", 0.6552, 0.3914, 0.8913], ["Al", 0.4732, 0.2487, 0.8501], ["N", 0.7163, 0.2922, 0.4908], ["Al", 0.6548, 0.893, 0.7856], ["O", 0.4963, 0.8501, 0.9031], ["Al", 0.6528, 0.1263, 0.9135], ["O", 0.1577, 0.4643, 0.9059], ["N", 0.6492, 0.295, 0.7412], ["O", 0.6694, 0.5109, 0.7939], ["N", 0.401, 0.8717, 0.7714], ["O", 0.217, 0.6595, 0.5162], ["Al", 0.3332, 0.9479, 0.6444], ["O", 0.2439, 0.6647, 0.6462], ["N", 0.872, 0.1643, 0.7381], ["Al", 0.7019, 0.0513, 0.6584]]}, "structure_after_r2scan": {"lattice_angstrom": [[11.771, 0.0, 0.0], [0.0, 11.771, 0.0], [0.0, 0.0, 34.681]], "sites_fractional": [["Al", 0.0223, 0.9014, 0.4492], ["In", 0.2852, 0.3185, 0.4121], ["Al", 0.9979, 0.5178, 0.4263], ["In", 0.2208, 0.7135, 0.4108], ["Al", 0.4955, 0.0189, 0.4361], ["In", 0.7406, 0.2073, 0.4332], ["Al", 0.5362, 0.4965, 0.422], ["In", 0.7247, 0.7181, 0.4193], ["As", 0.1027, 0.3874, 0.3795], ["As", 0.3967, 0.1379, 0.3843], ["As", 0.104, 0.8797, 0.3821], ["As", 0.4036, 0.6287, 0.3816], ["As", 0.6396, 0.3589, 0.3823], ["As", 0.8998, 0.1142, 0.3902], ["As", 0.5993, 0.8782, 0.3866], ["As", 0.8868, 0.6323, 0.3796], ["Al", 0.9928, 0.2461, 0.3417], ["In", 0.2567, 0.0096, 0.3421], ["Al", 0.999, 0.755, 0.3376], ["In", 0.254, 0.5048, 0.339], ["Al", 0.509, 0.2542, 0.3395], ["In", 0.7542, 0.0053, 0.3442], ["Al", 0.5016, 0.757, 0.3385], ["In", 0.7533, 0.498, 0.3389], ["As", 0.1142, 0.125, 0.297], ["As", 0.3858, 0.375, 0.297], ["As", 0.1142, 0.625, 0.297], ["As", 0.3858, 0.875, 0.297], ["As", 0.6142, 0.125, 0.297], ["As", 0.8858, 0.375, 0.297], ["As", 0.6142, 0.625, 0.297], ["As", 0.8858, 0.875, 0.297], ["Al", 0.0, 0.0, 0.2546], ["In", 0.25, 0.25, 0.2546], ["Al", 0.0, 0.5, 0.2546], ["In", 0.25, 0.75, 0.2546], ["Al", 0.5, 0.0, 0.2546], ["In", 0.75, 0.25, 0.2546], ["Al", 0.5, 0.5, 0.2546], ["In", 0.75, 0.75, 0.2546], ["As", 0.1142, 0.375, 0.2121], ["As", 0.3858, 0.125, 0.2121], ["As", 0.1142, 0.875, 0.2121], ["As", 0.3858, 0.625, 0.2121], ["As", 0.6142, 0.375, 0.2121], ["As", 0.8858, 0.125, 0.2121], ["As", 0.6142, 0.875, 0.2121], ["As", 0.8858, 0.625, 0.2121], ["Al", 0.0, 0.25, 0.1697], ["In", 0.25, 0.0, 0.1697], ["Al", 0.0, 0.75, 0.1697], ["In", 0.25, 0.5, 0.1697], ["Al", 0.5, 0.25, 0.1697], ["In", 0.75, 0.0, 0.1697], ["Al", 0.5, 0.75, 0.1697], ["In", 0.75, 0.5, 0.1697], ["As", 0.1142, 0.125, 0.1273], ["As", 0.3858, 0.375, 0.1273], ["As", 0.1142, 0.625, 0.1273], ["As", 0.3858, 0.875, 0.1273], ["As", 0.6142, 0.125, 0.1273], ["As", 0.8858, 0.375, 0.1273], ["As", 0.6142, 0.625, 0.1273], ["As", 0.8858, 0.875, 0.1273], ["Al", 0.9961, 0.0041, 0.0892], ["In", 0.2545, 0.2415, 0.0825], ["Al", 0.0069, 0.4983, 0.0806], ["In", 0.2638, 0.7312, 0.0877], ["Al", 0.5048, 0.9931, 0.0813], ["In", 0.7489, 0.252, 0.0882], ["Al", 0.5059, 0.4969, 0.0852], ["In", 0.747, 0.751, 0.0799], ["As", 0.1162, 0.3561, 0.0354], ["As", 0.3903, 0.1176, 0.0354], ["As", 0.115, 0.8676, 0.0579], ["As", 0.3848, 0.6029, 0.0408], ["As", 0.6224, 0.3741, 0.0429], ["As", 0.8731, 0.1172, 0.0496], ["As", 0.5956, 0.8578, 0.0352], ["As", 0.9016, 0.6338, 0.0332], ["Al", 0.9786, 0.222, 0.0016], ["In", 0.2549, 0.9473, 0.0074], ["Al", 0.99, 0.8252, 0.0028], ["In", 0.3004, 0.4335, 0.9983], ["Al", 0.535, 0.2367, 0.9972], ["In", 0.7398, 0.9985, 0.0033], ["Al", 0.4366, 0.7052, 0.9813], ["In", 0.7764, 0.4751, 0.9982], ["N", 0.4485, 0.5553, 0.6523], ["N", 0.3484, 0.4381, 0.5255], ["N", 0.5893, 0.0975, 0.5589], ["O", 0.61, 0.4778, 0.5837], ["Al", 0.1127, 0.5945, 0.5514], ["N", 0.1878, 0.8782, 0.619], ["Al", 0.4505, 0.7734, 0.8124], ["Al", 0.3157, 0.5802, 0.6845], ["Al", 0.0486, 0.8343, 0.7952], ["Si", 0.8998, 0.9299, 0.5252], ["N", 0.1738, 0.698, 0.905], ["N", 0.3093, 0.4993, 0.8504], ["N", 0.9284, 0.8996, 0.7572], ["Al", 0.2005, 0.376, 0.5118], ["N", 0.0003, 0.6599, 0.5162], ["Al", 0.7515, 0.2603, 0.9573], ["Al", 0.1424, 0.1755, 0.7323], ["Al", 0.8524, 0.2367, 0.8718], ["Si", 0.9967, 0.9875, 0.9557], ["N", 0.544, 0.4806, 0.8888], ["N", 0.4319, 0.8088, 0.6395], ["O", 0.4019, 0.0796, 0.9198], ["N", 0.4523, 0.7076, 0.5051], ["N", 0.6503, 0.9314, 0.6199], ["Al", 0.3009, 0.1053, 0.8746], ["O", 0.1427, 0.3255, 0.8336], ["Si", 0.5982, 0.862, 0.8717], ["Al", 0.1117, 0.1482, 0.5395], ["O", 0.8695, 0.3109, 0.9825], ["O", 0.2087, 0.2164, 0.636], ["N", 0.7536, 0.3026, 0.5795], ["N", 0.0455, 0.6486, 0.5974], ["Al", 0.6223, 0.2225, 0.5952], ["O", 0.5236, 0.8502, 0.5692], ["Al", 0.8957, 0.8739, 0.6583], ["N", 0.5496, 0.8936, 0.8243], ["Si", 0.5617, 0.8184, 0.6174], ["N", 0.7056, 0.9963, 0.7624], ["Al", 0.3367, 0.3367, 0.7128], ["Al", 0.5579, 0.2797, 0.694], ["O", 0.0783, 0.0492, 0.7084], ["Al", 0.4591, 0.4639, 0.8426], ["N", 0.4389, 0.2195, 0.5097], ["Al", 0.3877, 0.9256, 0.9234], ["Al", 0.0511, 0.9387, 0.5955], ["N", 0.3923, 0.1042, 0.8275], ["N", 0.2708, 0.2631, 0.7538], ["N", 0.0021, 0.8744, 0.5505], ["Al", 0.0989, 0.981, 0.8771], ["Al", 0.9451, 0.5121, 0.5083], ["O", 0.3251, 0.7082, 0.7128], ["Al", 0.7968, 0.2872, 0.7308], ["N", 0.7087, 0.7287, 0.7787], ["Al", 0.2086, 0.7988, 0.8649], ["N", 0.0807, 0.4536, 0.76], ["N", 0.7453, 0.1184, 0.6147], ["N", 0.8152, 0.5083, 0.6177], ["N", 0.526, 0.6055, 0.9517], ["O", 0.9735, 0.1762, 0.6403], ["O", 0.9284, 0.9516, 0.6195], ["Al", 0.387, 0.2074, 0.7839], ["Al", 0.4667, 0.0021, 0.568], ["N", 0.153, 0.1181, 0.864], ["Al", 0.825, 0.2967, 0.5305], ["O", 0.1298, 0.0506, 0.576], ["Al", 0.5911, 0.1687, 0.5064], ["Al", 0.3576, 0.5918, 0.5261], ["Si", 0.94, 0.6762, 0.6864], ["O", 0.0282, 0.1166, 0.9712], ["Si", 0.7007, 0.0149, 0.5813], ["N", 0.3476, 0.8303, 0.9661], ["N", 0.341, 0.9132, 0.5396], ["Si", 0.0828, 0.1902, 0.832], ["N", 0.4752, 0.6103, 0.8119], ["Al", 0.9808, 0.5173, 0.6266], ["N", 0.675, 0.5514, 0.6913], ["N", 0.0741, 0.2776, 0.6971], ["Al", 0.2566, 0.934, 0.4936], ["N", 0.6207, 0.6916, 0.626], ["Si", 0.5399, 0.4596, 0.9431], ["Al", 0.9276, 0.2025, 0.784], ["N", 0.8879, 0.922, 0.9808], ["N", 0.4676, 0.0995, 0.7543], ["N", 0.101, 0.8751, 0.8397], ["Si", 0.1115, 0.6946, 0.4856], ["O", 0.3354, 0.7412, 0.8444], ["Al", 0.8719, 0.2029, 0.6003], ["Al", 0.2049, 0.8176, 0.9385], ["O", 0.1878, 0.07, 0.5025], ["Al", 0.9519, 0.1275, 0.6898], ["Al", 0.4388, 0.9896, 0.7935], ["N", 0.4519, 0.3454, 0.9627], ["Al", 0.766, 0.6629, 0.6139], ["N", 0.621, 0.0586, 0.4668], ["N", 0.5736, 0.2272, 0.8908], ["N", 0.4216, 0.414, 0.4373], ["Si", 0.4477, 0.085, 0.7031], ["N", 0.3689, 0.0447, 0.6078], ["Al", 0.2356, 0.3763, 0.8708], ["Al", 0.3744, 0.6728, 0.6215], ["Si", 0.4158, 0.783, 0.5456], ["Al", 0.4363, 0.821, 0.7087], ["N", 0.0021, 0.5509, 0.6791], ["N", 0.8085, 0.4654, 0.5322], ["N", 0.7799, 0.3657, 0.8599], ["N", 0.8916, 0.9328, 0.4766], ["N", 0.1062, 0.6171, 0.4447], ["Al", 0.0896, 0.589, 0.7816], ["Al", 0.3554, 0.1935, 0.6306], ["Si", 0.2037, 0.5684, 0.9181], ["O", 0.8069, 0.7161, 0.5704], ["O", 0.6795, 0.8026, 0.4772], ["N", 0.4045, 0.2179, 0.6829], ["N", 0.643, 0.1473, 0.9688], ["Al", 0.272, 0.7644, 0.7569], ["N", 0.4796, 0.3318, 0.8098], ["O", 0.8506, 0.7272, 0.6515], ["N", 0.5942, 0.1047, 0.6903], ["Al", 0.5628, 0.6406, 0.9013], ["Si", 0.5726, 0.6338, 0.669], ["O", 0.8465, 0.6884, 0.7219], ["O", 0.6146, 0.3529, 0.652], ["N", 0.1027, 0.8874, 0.9695], ["Al", 0.4362, 0.2345, 0.9221], ["N", 0.8336, 0.9894, 0.6882], ["N", 0.3755, 0.9655, 0.6939], ["N", 0.0279, 0.7963, 0.681], ["Si", 0.0871, 0.2688, 0.6477], ["Al", 0.3697, 0.2998, 0.554], ["N", 0.7704, 0.9731, 0.5393], ["O", 0.6612, 0.974, 0.8902], ["Al", 0.5147, 0.4317, 0.6204], ["N", 0.0764, 0.4511, 0.5333], ["Al", 0.0836, 0.4392, 0.7079], ["Si", 0.8327, 0.9994, 0.739], ["N", 0.9381, 0.1797, 0.8359], ["N", 0.2331, 0.6427, 0.7867], ["N", 0.3425, 0.2674, 0.8821], ["Al", 0.9476, 0.7299, 0.5605], ["Al", 0.3962, 0.3551, 0.4825], ["O", 0.7936, 0.1834, 0.914], ["O", 0.1513, 0.8518, 0.755], ["N", 0.081, 0.1911, 0.781], ["Al", 0.7453, 0.4417, 0.6635], ["O", 0.472, 0.3941, 0.7258], ["Al", 0.7491, 0.4515, 0.479], ["Si", 0.3233, 0.6112, 0.8218], ["N", 0.985, 0.6912, 0.7918], ["O", 0.9878, 0.9899, 0.9095], ["Al", 0.0553, 0.9017, 0.7208], ["N", 0.6408, 0.7187, 0.8644], ["Al", 0.0722, 0.3381, 0.5697], ["N", 0.2078, 0.2668, 0.5522], ["Al", 0.6344, 0.6364, 0.8158], ["Al", 0.5623, 0.3856, 0.7675], ["Al", 0.69, 0.6691, 0.726], ["N", 0.6415, 0.5657, 0.4573], ["N", 0.2486, 0.9217, 0.8979], ["N", 0.3605, 0.6737, 0.5712], ["Al", 0.1281, 0.7386, 0.6355], ["N", 0.4552, 0.2912, 0.6001], ["N", 0.5657, 0.7375, 0.7052], ["Si", 0.7453, 0.449, 0.5774], ["N", 0.8963, 0.4645, 0.461], ["N", 0.9625, 0.2215, 0.5521], ["O", 0.3624, 0.0132, 0.4642], ["Al", 0.1535, 0.338, 0.7818], ["N", 0.1479, 0.835, 0.4745], ["N", 0.0494, 0.3797, 0.6191], ["Al", 0.3093, 0.1514, 0.485], ["O", 0.8267, 0.3395, 0.6863], ["O", 0.2776, 0.5606, 0.9564], ["O", 0.8547, 0.3375, 0.776], ["N", 0.2464, 0.2872, 0.4711], ["Al", 0.5894, 0.6877, 0.4859], ["N", 0.6791, 0.401, 0.9453], ["O", 0.2468, 0.4526, 0.6976], ["Al", 0.2538, 0.9704, 0.5808], ["Al", 0.8666, 0.7486, 0.7681], ["Al", 0.6234, 0.1168, 0.744], ["Al", 0.7236, 0.9467, 0.4849], ["Al", 0.7805, 0.4064, 0.8116], ["Al", 0.6575, 0.3678, 0.8911], ["Al", 0.4706, 0.2274, 0.8504], ["N", 0.7133, 0.2814, 0.4908], ["Al", 0.655, 0.8733, 0.7858], ["O", 0.494, 0.8376, 0.9023], ["Al", 0.6541, 0.1069, 0.9137], ["O", 0.1517, 0.4487, 0.9056], ["N", 0.6468, 0.2746, 0.7422], ["O", 0.668, 0.4904, 0.7948], ["N", 0.4018, 0.8489, 0.7689], ["O", 0.2141, 0.6432, 0.5154], ["Al", 0.3333, 0.9274, 0.6451], ["O", 0.2416, 0.6465, 0.6461], ["N", 0.871, 0.1449, 0.738], ["Al", 0.7004, 0.0338, 0.6582]]}, "definitions": "The barrier for holes is the channel's valence edge less the insulator's, and that for electrons is the insulator's conduction edge less the channel's. By our own rule, the glass's valence edge passes over one filled level for every 20 anions, which in oxides usually puts it 0.2 to 0.7 eV under the highest, and with nitrogen can put it further. Its conduction edge passes over up to as many empty levels that are spread over fewer than ten atoms.", "run_times": ["r²SCAN and HSE06 on the channel's crystal in our DFT code (8 atoms): 322 s on 16 vCPUs (Intel Xeon).", "melt, quench and vibrations of the glass with PET-MAD, 6 runs (131 atoms): 1,709 to 1,812 s each on 4 vCPUs (Intel Xeon).", "r²SCAN relaxation of the glass in our DFT code, 6 runs (131 atoms): 104 to 210 s each on 16 vCPUs (AMD EPYC, Intel Xeon).", "levels of the glass in our DFT code, once with HSE06 and twice with dielectric-dependent PBE0, 6 runs (131 atoms): 132 to 283 s each on 16 vCPUs (AMD EPYC).", "melt and quench of the insulator on the channel with PET-MAD, 10 runs (285 atoms): 717 to 1,866 s each on 16 vCPUs (AMD EPYC, Intel Xeon).", "r²SCAN relaxation of the stack in our DFT code, 10 runs (285 atoms): 189 to 485 s each on 16 vCPUs (AMD EPYC, Intel Xeon)."]}